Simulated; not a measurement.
{"material": "Pm-3m NiAl(110) on Pm-3n W(110)", "family": "joints between two conductors", "design": {"substrate": "W Pm-3n", "film": "NiAl", "fit": 1}, "method": "One abrupt interface between two stoichiometric slabs in vacuum, at 0 K, with the film strained to the substrate. Indices are on the axes of each space group's standard setting. Each crystal was relaxed beforehand in r²SCAN+rVV10 in VASP. The learned potential PET-MAD ranked its faces and endings, and with D3 chose the arrangement, and but for magnetic metals and some other magnets set the film's thinning and inner displacements and each slab's far face, which DFT holds as they are. r²SCAN+rVV10 in our DFT code (PAW, 480 eV, dipole correction) relaxed up to 6 Å on each side of the interface, and the same atoms of each slab alone, for up to three pairs of endings. The values are those of the pair with the highest work of separation less the cost of its two cuts, which is the potential's less what the bare slabs gain in DFT.", "check_against_measurements": {"summary": "The works were compared with published values for 30 pairs. The 6 pairs of solid elements, whose values rest on estimated surface energies, were 0.27 J/m² off (root mean square), but the 24 of a metal on a carbide, nitride or boride, mostly measured as liquid drops and then raised by 28% (the median by which the solid metals' calculated surface energies exceed their liquids' measured surface tensions), were 1.3 J/m² too high on average, and their differences hardly beat predicting none (1.15 against 1.26 J/m²). The work functions of 41 faces, nearly all of elements, were 0.31 eV off, and 0.11 eV too low on average. Works between other compounds, and the distance, are unchecked. About a fifth of the library was added after this comparison: most of its magnets, ordered alloys and semimetals, every crystal of over 24 atoms, and those with Pr, Nd or a noble gas.", "properties": {"work of separation": {"bar": "missed, with an error in a change of 1.18 J/m², against a bar of 0.45 and 1.44 for predicting no change", "least_change_taken_as_resolved": "1.45 J/m²"}, "contact potential": {"bar": "missed, with an error in a change of 0.41 eV, against a bar of 0.30 and 0.82 for predicting no change", "least_change_taken_as_resolved": "0.45 eV"}}}, "warnings": ["Nothing tests how far the two crystals would react in time, or whether this interface could be grown. Other faces, endings or oxygen contents can give very different values."], "caution": "Some of these results are doubtful; see the notes after them.", "substrate": {"formula": "W", "space_group": "Pm-3n", "lattice_lengths_A": [5.037, 5.037, 5.037], "face": "(110)", "cells_in_the_ending": 1, "outer_planes_before_relaxing": "W, W₂ at 0.9 Å, W₂ at 1.8 Å, W₂ at 2.7 Å (the cut goes through a plane of W₂, and leaves it partly filled, with W)", "bare_work_function_eV": 4.13}, "film": {"formula": "NiAl", "space_group": "Pm-3m", "lattice_lengths_A": [2.857, 2.857, 2.857], "face": "(110)", "cells_in_the_ending": 1, "outer_planes_before_relaxing": "NiAl, NiAl at 2.0 Å", "on_the_relaxed_bare_face": "each element's outermost atom lies at a depth of 0.0 Å for Al and 0.2 Å for Ni", "note": "The lattice lengths are the unstrained crystal's, and the bare levels the strained film's.", "bare_work_function_eV": 4.94}, "fit": "3 cells of NiAl(110) on 1 of W(110), with [1-11] along [001], in 35.9 Å² and 68 atoms; the film is strained by +1.8% and +1.8% in the plane and −0.8% along its normal", "values": {"work_of_separation_J_per_m2": 4.64, "shortest_distance_across_A": 2.52, "contact_potential_eV": 0.81}, "standard_errors": {}, "definitions": {"work_of_separation_J_per_m2": "The energy to part the interface into two relaxed slabs, with the film still strained.", "shortest_distance_across_A": "The shortest distance between an atom of the substrate and one of the film.", "contact_potential_eV": "The film's work function less the substrate's, on the bare faces that join."}, "search": ["the learned potential PET-MAD, with D3's dispersion, relaxed 32 placings of 2 pairs of endings, and has a work of separation of 4.77 J/m² for this one", "W ends, before relaxing and in one cell of its face, in W, W₂ at 0.9 Å, W₂ at 1.8 Å, W₂ at 2.7 Å (the cut goes through a plane of W₂, and leaves it partly filled, with W)", "NiAl ends, before relaxing and in one cell of its face, in NiAl, NiAl at 2.0 Å"], "other_endings": ["in the same DFT with W ending in W₂, W₂ at 0.9 Å, W₂ at 1.8 Å, W₂ at 2.7 Å, which ranks 0.18 J/m² behind: contact potential +0.22 eV and work of separation 4.26 J/m², with a bare work function of 4.72 eV for W and Ni–W nearest across (its joined cell's furthest atom, of Ni, moved 1.30 Å; less sure, for a rearranged joined cell)"], "bonding": "shortest distance across 2.52 Å (Al–W, the film's atom first); contacts within 1.17 times their covalent radii and 0.7 Å of both atoms' shortest: Al–W 41.8 per nm² at 2.52–3.30 Å, Ni–W 33.4 per nm² at 2.58–3.29 Å", "structure": {"cell_A": [[5.037, 0.0, 0.0], [0.0, 7.123, 0.0], [0.0, 0.0, 38.4]], "symbols": "W W W W W W W W W W W W W W W W W W W W W W W W W W W W W W W W Ni Al Ni Al Ni Al Ni Al Ni Al Ni Al Ni Al Ni Al Ni Al Ni Al Ni Al Ni Al Ni Al Ni Al Ni Al Ni Al Ni Al Ni Al", "substrate_atoms": 32, "positions_from_the_learned_potential_A": [[0.01, 6.94, 6.64], [2.53, 6.5, 7.32], [0.01, 4.25, 7.5], [1.27, 1.75, 8.34], [3.78, 1.75, 8.34], [2.52, 4.45, 8.92], [0.0, 6.2, 9.04], [0.0, 3.55, 10.02], [2.52, 7.1, 9.99], [2.52, 2.7, 10.86], [5.03, 0.86, 10.88], [1.26, 5.33, 11.73], [3.78, 5.33, 11.73], [2.52, 0.89, 12.63], [0.0, 2.67, 12.63], [0.0, 0.0, 13.52], [2.52, 3.56, 13.52], [2.52, 6.23, 14.41], [0.0, 4.45, 14.41], [1.26, 1.79, 15.31], [3.78, 1.79, 15.31], [2.52, 4.44, 16.19], [5.04, 6.22, 16.19], [5.04, 3.58, 17.08], [2.52, 7.12, 17.07], [2.52, 2.69, 18.0], [0.0, 0.93, 17.92], [1.27, 5.3, 18.86], [3.77, 5.31, 18.87], [2.54, 0.86, 19.66], [0.01, 2.76, 19.73], [2.58, 3.41, 20.88], [2.97, 6.93, 31.64], [2.13, 2.19, 31.76], [1.29, 1.0, 29.69], [3.81, 1.0, 29.74], [2.97, 6.94, 27.74], [2.13, 2.19, 27.73], [1.26, 0.98, 25.76], [3.73, 0.93, 25.81], [2.8, 6.98, 23.79], [2.29, 2.28, 23.75], [1.36, 1.14, 21.92], [0.0, 0.05, 20.38], [4.65, 2.18, 31.64], [3.81, 4.56, 31.76], [2.97, 3.37, 29.69], [0.45, 3.37, 29.74], [4.65, 2.19, 27.74], [3.81, 4.56, 27.73], [3.04, 3.41, 25.73], [0.52, 3.45, 25.73], [4.72, 2.05, 24.1], [3.75, 4.64, 23.62], [3.77, 1.23, 21.94], [0.2, 3.08, 22.21], [1.29, 4.56, 31.64], [0.45, 6.93, 31.76], [4.65, 5.75, 29.69], [2.13, 5.75, 29.74], [1.29, 4.56, 27.74], [0.45, 6.94, 27.73], [4.64, 5.75, 25.66], [2.11, 5.74, 25.71], [1.32, 4.68, 23.59], [0.27, 6.89, 23.53], [4.96, 5.05, 21.28], [2.46, 6.01, 21.5]], "relaxed_positions_A": [[0.01, 6.94, 6.64], [2.53, 6.5, 7.32], [0.01, 4.25, 7.5], [1.27, 1.75, 8.34], [3.78, 1.75, 8.34], [2.52, 4.45, 8.92], [0.0, 6.2, 9.04], [0.0, 3.55, 10.02], [2.52, 7.1, 9.99], [2.52, 2.7, 10.86], [5.03, 0.86, 10.88], [1.26, 5.33, 11.73], [3.78, 5.33, 11.73], [2.52, 0.89, 12.63], [0.0, 2.67, 12.63], [0.0, 0.0, 13.52], [2.52, 3.56, 13.52], [2.52, 6.23, 14.41], [0.0, 4.45, 14.41], [1.26, 1.79, 15.32], [3.77, 1.79, 15.32], [2.52, 4.46, 16.21], [5.03, 6.21, 16.2], [5.04, 3.58, 17.1], [2.52, 7.12, 17.09], [2.52, 2.7, 18.03], [0.0, 0.9, 17.94], [1.27, 5.3, 18.9], [3.76, 5.31, 18.91], [2.54, 0.87, 19.69], [0.01, 2.72, 19.76], [2.56, 3.42, 20.86], [2.97, 6.95, 31.7], [2.13, 2.2, 31.83], [1.29, 1.01, 29.75], [3.8, 1.01, 29.8], [2.96, 6.95, 27.8], [2.13, 2.2, 27.79], [1.28, 0.98, 25.82], [3.75, 0.93, 25.87], [2.82, 7.0, 23.82], [2.32, 2.31, 23.76], [1.36, 1.14, 21.97], [0.01, 0.05, 20.41], [4.65, 2.2, 31.7], [3.81, 4.57, 31.83], [2.97, 3.39, 29.75], [0.45, 3.39, 29.8], [4.64, 2.2, 27.8], [3.8, 4.57, 27.79], [3.08, 3.39, 25.78], [0.54, 3.44, 25.77], [4.76, 1.99, 24.13], [3.76, 4.65, 23.68], [3.77, 1.23, 21.96], [0.2, 3.09, 22.25], [1.29, 4.57, 31.7], [0.45, 6.95, 31.83], [4.65, 5.76, 29.75], [2.13, 5.76, 29.8], [1.28, 4.58, 27.8], [0.45, 6.95, 27.79], [4.67, 5.76, 25.72], [2.13, 5.73, 25.76], [1.33, 4.67, 23.64], [0.28, 6.85, 23.54], [4.9, 5.07, 21.33], [2.43, 6.01, 21.54]], "largest_force_eV_per_A": 0.025}, "notes_on_the_results": {"warnings": ["The joined cell has rearranged, moving an atom of Ni in NiAl by 2.3 Å, and another search could end elsewhere.", "The crystals have begun to react or mix, and the values include that. These atoms have lost at least half of their shortest bonds to their own crystal, and are bonded to the other: 1 Al of NiAl (from Ni to W)."]}, "run_times": ["structure search with the learned potential PET-MAD and D3 (68 atoms): 198 s on 16 vCPUs (AMD EPYC).", "r²SCAN+rVV10 relaxation of a slab in our DFT code, 5 runs (32 to 68 atoms): 61 to 203 s each on 16 vCPUs (Intel Xeon).", "r²SCAN+rVV10 single point of a slab in our DFT code, 5 runs (32 to 68 atoms): 66 to 395 s each on 16 vCPUs (Intel Xeon)."]}